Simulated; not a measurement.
{"step": "NH* → H* + N*", "face": "Co(0001)", "about": "Part of a network of reactions for the thermal atomic layer deposition of Co on itself. The slab was cut from the crystal at rev-vdW-DF2's lattice (a = 2.478, c = 4.003 Å), and is 6.0 Å thick, with its lowest 50% of atoms held. It's a magnet in rev-vdW-DF2, with up to 1.7 μB on an atom, and the learned potentials that proposed its structures take no spin. In rev-vdW-DF2's tests of this slab with Cl, CO and an adatom, a finer k-mesh than the energies' moved an energy of adsorption by up to 0.02 eV (1.2%), a wider cell (where the site was the same) by 0.01 eV (0.7%), and more held layers by 0.02 eV (0.9%), where the percentages are of those energies' mean size. r²SCAN+rVV10 makes the clean slab a stronger magnet than rev-vdW-DF2 does (1.80 μB an atom against 1.67), and can stand apart on it: counted from CH₄ and H₂, it puts a C atom 0.67 eV higher, against at most 0.13 on the pure metals without spin.", "method": "Plane-wave PAW DFT in our DFT code. rev-vdW-DF2 made the structures and vibrations, from starts that learned potentials proposed, and r²SCAN+rVV10, optB88-vdW and RPBE are single points on those structures. optB88-vdW is close kin to rev-vdW-DF2, so their agreement shows little, and RPBE has no dispersion, so it binds large fragments too weakly. A star marks what is adsorbed. Each fragment is alone in its cell on a clean face, where a film that grows is crowded and rough. Energies are electronic, with no zero-point energy unless they say so. The slab is Co64, with its lowest 32 atoms held, in a cell of 0.85 nm² by 22.5 Å, with a dipole correction. Its k-mesh is 2×2 shifted for structures and 3×3 shifted for energies, which are extrapolated from a Gaussian smearing of 0.2 eV. Each energy had a search for lower electronic states. rev-vdW-DF2's also tested for a magnet, and the other methods have spin only where it found one. Wavenumbers are with the slab held still, so by the reduced mass the stretch of a bond to one of its atoms is too low, by up to about half where that atom is much the lighter. Reactants and products are each at their lowest found, and apart, from runs that aren't among those timed here. Atoms count as bonded within 1.22 times the sum of their covalent radii plus 0.1 Å, and hollows of different stacking aren't told apart.", "search": "The learned potential PET-MAD began 18 scans and 40 guesses with the bonds half made, and refined the lowest, which it also tried at 24 other places. Another learned potential climbed from 32 copies of the lowest tops. DFT tried 2 of the lowest paths, and a lower one may exist. Moves between sites and conformers are taken to be faster than the step. One calculator jumped between all these structures, which is the likely cause of any warning on its trajectory's energy.", "known_errors": ["Against 15 barriers of small molecules on Ru, Rh, Ir and NiAl, derived from measurements (three are those of functionals that match molecular beams, one of them RPBE), the mean absolute error was 0.41 eV (46% of the mean size) in rev-vdW-DF2, 0.50 (55%) in r²SCAN+rVV10, 0.35 (39%) in optB88-vdW and 0.16 (18%) in RPBE. On average rev-vdW-DF2 put the 7 from the gas 0.56 eV (77%) too low, the 5 splittings on the surface 0.29 eV (31%) too low and the 3 recombinations 0.28 eV (22%) too high. In rev-vdW-DF2, 29 differences between them of over 0.2 eV (0.87 on average) were 58% off, and 86% had the right sign. So rev-vdW-DF2 missed our pass mark (0.2 eV and 25%, with differences under 50% off and 85% right in sign). RPBE met it. Trends between faces are barely tested. No measured case had a halogen, a precursor or a large ligand, or was on Mo or a silicide.", "A random 162 steps were searched again on PET-MAD alone, about three times as hard and from another seed. In rev-vdW-DF2 its top was over 0.1 eV lower (about 14% of a typical barrier) in 24, and that much higher in 11. Only 10 of the lower ones were converged saddles that lead to the products, and those were at most 0.5 eV lower.", "As a test of the program alone, VASP made r²SCAN+rVV10 single points on the same structures for 1099 steps of smaller fragments without spin. Its barriers differed from our DFT code's by a mean 0.004 eV (0.6% of their mean size), and by at most 0.03."], "outcome": "The top is a saddle that was converged on DFT's forces, with a negative curvature along its mode. DFT relaxations from its two sides gave the structures before and after it. Those could stop at 0.05 eV/Å, so either may be a shelf and no true minimum.", "top_above_the_reactants_eV": {"rev-vdW-DF2": 1.19, "r²SCAN+rVV10": 1.5, "optB88-vdW": 1.23, "RPBE": 1.3, "range": "0.31 eV, 24% of their mean size (0.31 eV without RPBE)"}, "reaction_energy_eV": {"rev-vdW-DF2": 0.06, "r²SCAN+rVV10": 0.38, "optB88-vdW": 0.1, "RPBE": 0.2, "range": "0.32 eV, 173% of their mean size (0.32 eV without RPBE)", "signs": "agree"}, "rates": {"about": "By transition-state theory, at kT/h over the highest in free energy of the top and the two sides, with no tunnelling, diffusion or count of equivalent paths. Where two fragments meet, a constant is per site, and is to be multiplied by both coverages. The adsorbate's atoms vibrate harmonically on a rigid slab, with imaginary modes and those under 50 cm⁻¹ raised to that, which understates the entropy of what is loosely bound.", "°C": [200, 300, 400], "forward": {"rev-vdW-DF2_zero_point_change_to_the_top_eV": -0.16, "rev-vdW-DF2_prefactor_over_the_top_at_300_°C_per_s": "1.3e+13", "log10_rate_constant_per_s": {"rev-vdW-DF2": [2.1, 4.1, 5.5], "r²SCAN+rVV10": [-1.3, 1.3, 3.1], "optB88-vdW": [1.6, 3.6, 5.1], "RPBE": [0.8, 3.0, 4.6], "range": [3.4, 2.8, 2.4], "range_without_RPBE": [3.4, 2.8, 2.4]}}, "backward": {"rev-vdW-DF2_zero_point_change_to_the_top_eV": -0.05, "rev-vdW-DF2_prefactor_over_the_top_at_300_°C_per_s": "1.8e+13", "log10_rate_constant_per_s": {"rev-vdW-DF2": [1.8, 3.8, 5.3], "r²SCAN+rVV10": [1.8, 3.9, 5.3], "optB88-vdW": [1.7, 3.8, 5.2], "RPBE": [2.0, 4.1, 5.5], "range": [0.3, 0.3, 0.3], "range_without_RPBE": [0.1, 0.1, 0.1]}}}, "in_rev-vdW-DF2": {"apart": {"NH*": "N to 3 Co", "H*": "H to 3 Co", "N*": "N to 3 Co"}, "along_the_path": {"before": {"eV_against_the_top_on_the_structures_mesh": -1.19, "parting_N1–H2_Å": 1.03, "bonded": "N to 3 Co"}, "top": {"eV_against_the_top_on_the_structures_mesh": 0.0, "parting_N1–H2_Å": 1.49, "bonded": "N to 3 Co; H to 1 Co"}, "after": {"eV_against_the_top_on_the_structures_mesh": -1.09, "parting_N1–H2_Å": 2.96, "bonded": "N to 3 Co; H to 3 Co"}}, "at_the_top": {"bonds_to_the_slab_Å": {"N1–Co(s)": [1.79, 1.79, 1.8], "H2–Co(s)": [1.54]}, "bader_charge_e": -0.78, "bader_charges_e": {"N1": -0.85, "H2": 0.07}, "work_function_eV": {"clean": 5.21, "with_it": 5.21}, "d_band_centre_of_the_bonded_atoms_when_clean_eV": -1.39, "moment_of_the_cell_μB": {"clean": 106.89, "with_it": 104.4}, "largest_move_of_a_slab_atom_Å": 0.08, "wavenumbers_cm-1": "1100i 310 446 466 529 1735", "structure_Å": "N1 0.00 0.00 1.08; H2 1.21 -0.71 1.58; Co(s) -1.28 -0.74 0.07; Co(s) 0.00 1.48 0.07; Co(s) 1.28 -0.73 0.04"}}, "run_times": ["a search for a fragment's poses with the learned potential PET-MAD (66 atoms): 91 s on 16 vCPUs (Intel Xeon).", "a search for a step's saddles with the learned potential PET-MAD (66 atoms): 251 s on 16 vCPUs (AMD EPYC).", "rev-vdW-DF2 search for a saddle and its ends in our DFT code, with the learned potential PET-MAD choosing the steps (66 atoms): 803 s on 16 vCPUs (AMD EPYC).", "rev-vdW-DF2 relaxation of a slab in our DFT code (64 atoms): 82 s on 16 vCPUs (Intel Xeon).", "rev-vdW-DF2 single point on a slab in our DFT code, with a search for lower electronic states, 3 runs (64 to 66 atoms): 138 to 294 s each on 16 vCPUs (AMD EPYC, Intel Xeon).", "r²SCAN+rVV10 single point on a slab in our DFT code, with a search for lower electronic states, 2 runs (64 to 66 atoms): 241 to 494 s each on 16 vCPUs (AMD EPYC, Intel Xeon).", "optB88-vdW single point on a slab in our DFT code, with a search for lower electronic states, 2 runs (64 to 66 atoms): 207 to 277 s each on 16 vCPUs (AMD EPYC, Intel Xeon).", "RPBE single point on a slab in our DFT code, with a search for lower electronic states, 2 runs (64 to 66 atoms): 124 to 213 s each on 16 vCPUs (AMD EPYC, Intel Xeon).", "searches for saddles and their ends with a learned potential, and not DFT (66 atoms): 22 s on one shared H100.", "rev-vdW-DF2 force constants of an adsorbate by finite differences in our DFT code (66 atoms): 268 s on 16 vCPUs (AMD EPYC)."]}